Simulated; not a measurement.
{"formula": "CaHfZr2N4", "space_group": "Imma", "property": "orbital make-up of the electronic states", "method": {"name": "r²SCAN, with Löwdin's projections of the states", "program": "our DFT code", "known_error": "In our tests on 61 crystals, our DFT code and VASP agreed within 0.05 eV on a centre and 1 point on a share nine times in ten, but another choice of orbitals often changes a share by 10 to 60% of itself, and typically moves a centre by 0.1 eV, or by 0.3 for an early metal's d and 0.7 for a metal's p."}, "notes": ["Our DFT code projects the states on free atoms' orbitals, made orthogonal by Löwdin's method, and our own script averages over energy, so counts and shares are approximate.", "A shell's centre is the mean energy of the middle 80% of its filled states, over all its element's atoms, and its marks are the means around their 10% and 90% points. Its count includes its share of the bonds, so a formally empty shell has one too.", "What a shell has below the lowest energy that is counted, as in the 2s bands of N, O and F, is left out, so its count can be short.", "Energies are from the Fermi level, and states are counted down to −12 eV. A shell may have gaps between its marks, so its centre is a mean and needn't be a level. Weight in a distant band can pull a mark far out, and the centre too.", "Densities of states are of both spins, and are converged to about 5%, except beside narrow peaks and in dips. Those at the Fermi level are averaged over about 0.1 eV, so beside a steep edge they take in its tail.", "The rest of the states lies in shells that aren't named, such as most elements' outer s, or in no orbital, as between the atoms. Most metals' empty p shells aren't projected on, so their neighbours' counts and shares take in part of that weight.", "The empty d shell of Ca is projected on for the shares, and not for the counts.", "The d shell of Ca is wide enough to take in part of the neighbours' states, so its weight at the Fermi level can be too high.", "These states are calculated without spin–orbit coupling, which would split Hf 5d."], "values": {"filled_shells": {"Hf 5d": {"electrons_per_atom": 2.3, "centre_eV": -4.38, "lower_mark_eV": -6.3, "upper_mark_eV": -0.8}, "Zr 4d": {"electrons_per_atom": 2.3, "centre_eV": -4.25, "lower_mark_eV": -6.3, "upper_mark_eV": -0.6}, "N 2p": {"electrons_per_atom": 4.3, "centre_eV": -4.63, "lower_mark_eV": -6.2, "upper_mark_eV": -3.2}}, "states_at_the_fermi_level_per_eV_per_atom": 0.22, "mean_states_per_eV_per_atom_in_ranges_from_the_fermi_level": {"−1.5 to 0 eV": 0.14, "−0.3 to 0 eV": 0.2, "0 to 0.3 eV": 0.23, "0 to 1.5 eV": 0.32}, "shares_at_the_fermi_level_percent": {"Zr 4d": 53, "N 2p": 19, "Hf 5d": 18, "Ca 3d": 7, "the rest": 3}, "states_at_the_fermi_level_per_eV_per_atom_of_its_element": {"Ca 3d": 0.12, "Hf 5d": 0.31, "Zr 4d": 0.47, "N 2p": 0.084}}, "structure": {"cell": {"a": 6.522, "b": 6.568, "c": 9.232}, "sites": [["Ca", "4c", 0.25, 0.25, 0.25], ["Hf", "4a", 0, 0, 0], ["Zr", "4b", 0, 0, 0.5], ["Zr", "4d", 0.25, 0.25, 0.75], ["N", "8h", 0, 0.0171, 0.7526], ["N", "8i", 0.2439, 0.25, 0.9939]], "relaxed_in": "r²SCAN", "starting_structure": "a calculated one from the Alexandria database"}, "ground_state": {"method": "r²SCAN", "program": "our DFT code", "energy_above_hull_meV_per_atom": 42, "magnetic_order": "none"}, "notes_on_the_results": {"notes": ["Within 1.5 eV of the Fermi level the density of states, per eV and atom and averaged over about 0.1 eV, is highest (0.41) at the upper end of that range. Within 1.5 eV of the Fermi level it is lowest (0.077) at the lower end of that range."]}, "run_times": {"this_property": ["Our DFT code, r²SCAN single point with density of states, 2 runs (16 atoms, 7×7×7 k-mesh, 13×13×13 k-mesh for the density of states): 45 to 79 s each on 16 vCPUs.", "Of these, the runs added for the analysis of the shells (methods run: r²SCAN) used 12 vCPU-minutes.", "Of these, the runs added for the analysis of the Fermi level (methods run: r²SCAN) used 21 vCPU-minutes.", "A calculation may also rest on runs that weren't added for it."]}}